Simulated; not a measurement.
{"formula": "ZnO2", "space_group": "Pa-3", "property": "large polarons", "method": {"name": "r²SCAN, by Fröhlich's model and Feynman's solution of it, from the band masses, the Born charges and the vibrations at Γ", "program": "dft", "known_error": "In our tests on six simple semiconductors and halides, the electrons' coupling lay within 20% of the value that follows from measurements in five (listed by Devreese, arXiv:cond-mat/0004497) and was half of it in CuCl (whose measured phonon we took from memory), and holes, edges of d or f bands and compounds of Pb, Bi or Po weren't tested."}, "notes": ["Masses are in electron masses, at the polar phonons' energy from each band edge, and α is the Fröhlich coupling. The model leaves out short-range forces, which can trap a carrier whatever its α.", "Here k is in the reciprocal vectors of the cell that is given.", "The remaining notes are on the crystal's structure and ground state.", "The gap in r²SCAN is typically 20 to 30% too narrow, by our tests."], "caution": "The crystal's structure or ground state is in some doubt; see the notes after the results.", "values": {"electron_frohlich_coupling": 3.5, "electron_polaron_binding_meV": 195, "electron_polaron_mass_m_e": 4.9, "hole_frohlich_coupling": 3.09, "hole_polaron_binding_meV": 171, "hole_polaron_mass_m_e": null, "mean_longitudinal_polar_phonon_meV": 53}, "structure": {"cell": {"a": 4.873}, "sites": [["Zn", "4a", 0, 0, 0], ["O", "8c", 0.4122, 0.4122, 0.4122]], "relaxed_in": "r²SCAN", "starting_structure": "a calculated one from the Materials Project"}, "ground_state": {"method": "r²SCAN", "program": "dft", "energy_above_hull_meV_per_atom": 213, "magnetic_order": "none"}, "notes_on_the_results": {"notes": ["ε∞ is 3.79 and ε₀ is 9.90, and 1/ε∞ − 1/ε₀, as a mean over directions, is 0.163. The longitudinal polar modes that screen most lie at about 53 meV.", "Electrons, at a point near k = (0.19, 0.19, 0.19): the conductivity mass is 1.9, and α uses ⟨√m⟩² = 1.8. Summed over the polar modes, α is 3.50, and with a mean phonon of 53 meV the length √(ħ/2mω) is 6.3 Å. The polaron is bound by 195 meV, and its mass is 4.9. With the band's anisotropy, the coupling adds to the polaron's mass, to first order, as α = 4.34 would in a round band. By direction and band, the masses run from about 0.67 to 3.3 or more, so one mass stands for them only roughly. The band is no ellipsoid, and by a rough estimate its warping could change the polaron's mass by a tenth to a fifth. At 0.40 Å⁻¹ from this edge the band is still within 0.05 eV of it, where even the heaviest fitted mass would put it 0.18 eV away. So the band is flatter along that way than the model takes it to be, or has another valley there, and these carriers' values are rough.", "Holes, at Γ: the conductivity mass is 1.3, and α uses ⟨√m⟩² = 1.4, over 2 bands. Summed over the polar modes, α is 3.09, and with a mean phonon of 53 meV the length √(ħ/2mω) is 7.2 Å. The polaron is bound by 171 meV, and its mass is 2.4. The bands' mixing, which is left out, would make the polaron heavier. By direction and band, the masses run from about 0.59 to 5.9 or more, so one mass stands for them only roughly. The band is no ellipsoid, and by a rough estimate its warping could change the polaron's mass by over a fifth. So the polaron's mass counts as no value.", "Each band within 0.12 eV of an edge is calculated out to 0.4 Å⁻¹ from it, and interpolated smoothly between the calculated directions. The conductivity mass is from the carriers' mean squared speed in those bands, by Boltzmann's weights. Their kT is set to two fifths of the phonons' energy, so that a parabolic band's current would be carried at that energy.", "For the coupling and the range of masses, a band is taken as a parabola in each direction, which understates α and the polaron's mass where it flattens further out. Where it doesn't reach the phonons' energy, the parabola is fitted where it comes nearest to that, and is rough. In the coupling, a split-off band counts by its Boltzmann factor at 300 K, or is left out if it's over 0.04 eV away and flat in some direction. A polaron's mass is the conductivity mass times the factor that Feynman's whole solution gives for the ellipsoid that best fits its band.", "The remaining notes are on the crystal's structure and ground state.", "Learned potentials relaxed some other structures of this formula and put them higher, and DFT didn't calculate them, so one may still be lower."]}, "run_times": {"this_property": ["r²SCAN DFPT Γ-point phonons, permittivity and Born charges with their ground state (12 atoms, 5×5×5 k-mesh): 26 s on 16 vCPUs (AMD EPYC).", "r²SCAN single point with band energies, 8 runs (12 atoms, 5×5×5 k-mesh): from 2 s (bands at 1 k-point) to 12 s (bands at 15 k-points) on 4 vCPUs, summing to 45 s.", "Together these used 9.9 vCPU-minutes."]}}